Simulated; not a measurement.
{"title": "A matched pair for the selective deposition of Ru: Ru(tmm)(CO)₃, with APTES as the inhibitor, on Ru(0001) and on SiOCH", "precursor": "Ru(tmm)(CO)₃ [tricarbonyl(trimethylenemethane)ruthenium]", "inhibitor": "APTES [(3-aminopropyl)triethoxysilane]", "series": ["Selective deposition: Ru(tmm)(CO)₃ [tricarbonyl(trimethylenemethane)ruthenium], after each inhibitor, on two surfaces. The first is bare Ru(0001), and the second is methylated amorphous SiO₂ (a model of SiOCH), with 2.8 Si–CH₃ and 1.4 OH per nm²"], "method": "Plane-wave PAW DFT, on periodic slabs. Learned potentials quenched any glass and proposed the poses and paths, and r²SCAN+rVV10 refined the lowest, so it gives the structures, bond lengths and charges. The other functionals' energies are single points on those structures, with hybrids only where the slab has a gap. A lower pose or path may exist, and only a few sorts of first reaction were searched. On a layer those were up to three sorts at what is left of the surface, and one attack on the inhibitor.", "known_errors": "Such calculations failed our test of whether they predict a measured selectivity. A kinetic rule, which we fixed beforehand, turned their energies into a call of growth on one surface, on the other, or with no selectivity. It was right for 22 of 50 published cases (44%), where always saying “no selectivity” is right for 25. Of the 25 selective cases it got 6 and had 3 backwards, and it called 9 of the other 25 selective. Where all the functionals agreed it was right for 19 of 38. On 24 further cases it got 11, as does that same guess. This tests the slabs, the energies and that rule together, and says nothing of any one energy's accuracy. The simpler comparisons of rates that are given here weren't tested themselves, and neither they nor the methods' agreement should be read as a forecast of whether or where a film grows. Each surface is one small, ideal patch, which is taken to stay as it is. A rate is that of the most reactive site that was found, however scarce, so a face with few such sites can seem as reactive as one with many. Steps, grain boundaries, dirt, later reactions, the precursor's decomposition in the gas and the growth of nuclei are left out, so a ratio of first steps' rates isn't a film's selectivity. This method's transition states missed our check against measurements: r²SCAN+rVV10 put 18 of 19, mostly of small molecules on silicon and metals, lower against the gas than experiments do, and was off by 0.38 eV on average (76% of their mean size, or 3.7 decades in a rate at 250 °C), and rev-vdW-DF2 by 0.30 eV (59%). A second check judged r²SCAN+rVV10's mean errors by pass marks that we fixed beforehand. Its measurements are mostly of small molecules, and its desorptions mostly of weakly bound ones, near 200 K. The 55 free-energy barriers to desorption from metals were 22% off, mostly too high, which passes, but is no better than guessing one value for all (rev-vdW-DF2 was 30% off, mostly too low, and misses). Without Au and Ag r²SCAN+rVV10's error is 32%, which would miss. The 31 on bare oxides and graphite were 18% off, which passes (rev-vdW-DF2 was 29% off, and misses). The 20 prefactors of desorption were 1.5 decades off, mostly too high, which only just passes, but is no better than guessing one value for all. The 16 free-energy barriers to a first reaction on metals were 26% off, mostly too low, which misses (rev-vdW-DF2 was 26% off, mostly too low, and misses). The 14 free-energy barriers to a layer's decomposition on metals were 51% off, mostly too high, which misses, and is no better than guessing one value for all (rev-vdW-DF2 was 50% off, and misses). The worst was four times too high, in a perfect layer that left its fragments no free site, and 3 more layers gave no value. The 10 chances that a precursor reacts at a collision were 4.2 decades off, too high in 8, which misses, and is no better than guessing one value for all (rev-vdW-DF2 was 4.0 decades off, too high in 8, and misses). About half of those references are our estimates from the dose that saturates a face, whereas the calculation is for its best site. The 12 chances that H₂ or CH₄ reacts at a collision with a metal were 1.6 decades off, too high in 12, which passes (rev-vdW-DF2 was 1.0 decades off, too high in 10, and passes). The 43 full layers' densities were 27% off, which misses. On metals the outcome was right for 42 of 43 molecules that react on heating, and 18 of 27 that leave whole, which misses. Another 5 of its slowest cases hadn't ended. No rate was checked for a precursor of Mo, Ru or Hf, on a native oxide, or for any precursor on a layer. The SiOCH slab may not be in its lowest form. ", "definitions": "Energies are electronic ones, in eV, with no zero-point term. A binding energy, a top and a reaction energy count from the surface and the molecule apart, and are negative where they lie lower. A reaction's top is its highest saddle, or what stands in for one, and its products may lie higher still. Its barrier is that top above the whole molecule's bound state, as it's given. No barrier was searched between that state and the gas or a path's start, so the desorption barrier is taken as the binding's size. A reaction's values are those of the site where its path was followed, and its product may lie lower at another. A table of the fastest reaction's rates takes each method's own fastest at each temperature. But on a layer each reaction's way in from the gas was followed too, and gives the top where it's the harder step. A layer's loss counts from the intact layer, with any co-reactant apart. It's that of one of the better-held molecules, so a weaker one may go sooner, and the last ones later. A method that has no value for it is given r²SCAN+rVV10's in the fates. Those and the uptakes are a freshly dosed layer's, before any co-reactant. A star marks what is bound to the surface, and ·H a molecule or ligand that has taken up a hydrogen.", "rates": {"about": "Rates are by transition-state theory, from each named method's energies on r²SCAN+rVV10's structures, with a value for each temperature. The spread is the range of the methods' logarithms. rev-vdW-DF2 and optB88-vdW are close kin, so their agreement shows little. Gases are ideal, with their translation, rigid rotation, symmetry number and spin. Calculated vibrations are r²SCAN+rVV10's harmonic ones, of the whole molecule and of the surface's light atoms that it engages. A small imaginary one counts as real, and any under 50 cm⁻¹ is raised to that. Estimated vibrations come from a rule of ours, which turns a gas's rigid motions into soft vibrations and is fitted to calculated ones, so their prefactors are only typical ones. On 919 calculated states, most of them outside that fit, it misses the free energy's thermal part by 12% on average (about 13-fold in a rate at 280 °C), and by far more with bulky ligands, so it's shifted to match a like calculated state where there is one. For a bulky precursor that is bonded or reacting on an insulator's layer, that shift instead comes from fits of ours to how tightly its structure is held, made on about 4,000 calculated states. With each face left out in turn, they miss those states' thermal part by 5% on average (about threefold in a rate at 250 °C). They're less sure in the most crowded states, and at a top that is no saddle. On a conductor's layer the same fits are used, and are less sure, since they were made on insulators. They're corrected there by half of their mean miss on the clean face, for that precursor or else for others. Every site is taken to cover 0.2 nm², to match the calculated one, to ignore its neighbours and to trap each molecule that strikes it while it's empty. Desorption follows from that by detailed balance. “At once” marks a constant over kT/h, about 10¹³ s⁻¹, where this theory fails and no spread is given. A reaction's rate is how fast an unreacted site is converted for good, if that were its only reaction. A product can fall back until its by-product leaves, or until a further step uses it up, which is assumed to take a second. Only the time that a site spends unreacted is counted, unless a reaction's note says otherwise, so a rate can exceed that step's. A reaction with no barrier, whose product lies below the bound molecule, is taken straight from the gas, with no wait as that molecule, so its rate is an upper limit. A layer's group that leaves as a molecule counts as lost only once it's in the gas. An H atom that splits off an arriving molecule on a metal is assumed not to return. The rate includes the wait for a molecule, so it can't exceed the collisions, and methods that all reach that limit may still differ on the barrier. Tunnelling, other conformers and a weakly bound molecule's free gliding are left out, so the spread isn't the whole error. These are single steps on an ideal face, and not rates of growth.", "celsius": [150, 250, 350], "pressures_Pa": {"precursor": 10, "inhibitor": 100}}, "surfaces": {"Ru(0001)": {"is": "bare Ru(0001)", "work_function_eV": {"r²SCAN+rVV10": 5.15}}, "SiOCH": {"is": "methylated amorphous SiO₂ (a model of SiOCH), with 2.8 Si–CH₃ and 1.4 OH per nm²", "note": "This is one patch of 1.5 nm² of one glass, whose sites differ from each other and from other patches'. It has strained small rings, and hollows about 5 Å deep. Its methyls are all on top, where a real low-k film also has them inside, and often pores.", "slab's_band_edges_from_the_vacuum_eV": {"r²SCAN+rVV10": {"highest_filled": -7.73, "lowest_empty": -1.43}, "HSE06-D3(BJ)": {"highest_filled": -8.57, "lowest_empty": -1.24}}}}, "precursor_on_the_clean_surfaces": {"Ru(0001)": {"doubts": ["Some of these results are doubtful; see the notes after them."], "whole_molecule": {"held_by": "10 bonds between its C and the face's Ru, 3 bonds between its Ru and the face's Ru and 1 bond between its O and the face's Ru", "shortest_distances_Å": {"its C to the face's Ru": 2.0, "its Ru to the face's Ru": 2.66, "its O to the face's Ru": 2.19}, "its_most_stretched_bond": "Ru–C, by 61%", "bader_charge_of_the_bound_molecule_e": -1.39, "binding_energy_eV": {"r²SCAN+rVV10": -4.17, "rev-vdW-DF2": -3.54, "optB88-vdW": -3.2, "spread": "0.97 eV (23%)"}, "vibrations": "calculated", "desorption": {"log10_prefactor_per_second_at_250_C": 18.9, "log10_rate_constant_per_second": {"r²SCAN+rVV10": [-32.3, -22.5, -15.8], "rev-vdW-DF2": [-24.7, -16.3, -10.7], "optB88-vdW": [-20.7, -13.1, -8.0], "spread": [11.6, 9.4, 7.8]}}}, "fastest_reaction_by_r²SCAN+rVV10_at_250_C": {"equation": "Ru(tmm)(CO)₃ → C₇H₅O₃Ru* + H*, by C–H scission", "doubts": ["Its top is the highest structure on the lowest way through all that DFT's search calculated, and may be no true saddle.", "Some of these results are doubtful; see the notes after them."], "sort": "scission of one of its C–H bonds", "lengths_at_its_top_Å": {"C–H, parting": 1.57}, "bader_charge_of_the_gas's_atoms_at_its_end_e": -1.74, "reaction_energy_eV": {"r²SCAN+rVV10": -4.55, "rev-vdW-DF2": -3.88, "optB88-vdW": -3.49, "spread": "1.06 eV (23%)"}, "vibrations": "calculated", "log10_prefactor_per_second_at_250_C": 13.1, "notes_on_the_results": {"doubts": ["An approximate top stands in for its transition state, so its rate is rough."]}}, "other_reactions": [{"equation": "Ru(tmm)(CO)₃ → Ru(tmm)(CO)₂* + CO*", "doubts": ["Some of these results are doubtful; see the notes after them."], "r²SCAN+rVV10": {"reaction_energy_eV": -4.26}, "notes_on_the_results": {"doubts": ["At 250 °C its product mostly falls back.", "Its top has no imaginary vibration among the atoms that were moved, so it's very flat, or needs more of the face to move.", "Its reaction energy is that of a lower form of the product, to which no way was calculated."]}}], "notes_on_the_results": {"doubts": ["The bound molecule has a bond far longer than in the gas (Ru–C, by 61%), so it's only loosely called whole. Its binding, and the barriers that count from it, are those of a molecule that has already opened or partly come apart."]}}, "SiOCH": {"cell": "1.45 nm², 109 atoms before the gas, 1×1 k-points and 540 eV", "whole_molecule": {"held_by": "1 hydrogen bond between its O and the face's H", "shortest_distances_Å": {"its O to the face's H": 2.1}, "bader_charge_of_the_bound_molecule_e": 0.0, "binding_energy_eV": {"r²SCAN+rVV10": -0.62, "rev-vdW-DF2": -0.55, "optB88-vdW": -0.78, "HSE06-D3(BJ)": -0.7, "ωB97M-V": -0.64, "spread": "0.23 eV (37%)"}, "vibrations": "calculated", "desorption": {"log10_prefactor_per_second_at_250_C": 17.4, "log10_rate_constant_per_second": {"r²SCAN+rVV10": [11.4, 12.6, "at once"], "rev-vdW-DF2": [12.3, "at once", "at once"], "optB88-vdW": [9.5, 11.0, 12.0], "HSE06-D3(BJ)": [10.5, 11.8, 12.7], "ωB97M-V": [11.2, 12.4, "at once"], "spread": [2.8, null, null]}}}, "fastest_reaction_by_r²SCAN+rVV10_at_250_C": {"equation": "O–H* + Ru(tmm)(CO)₃ → O–Ru(CO)₃(tmm·H)*", "doubts": ["Some of these results are doubtful; see the notes after them."], "sort": "addition of the face's O–H to its tmm ligand and its Ru", "lengths_at_its_top_Å": {"O–H, parting": 0.99, "H–C, forming": 1.87, "Ru–O, forming": 2.7}, "bader_charge_of_the_gas's_atoms_at_its_end_e": 0.73, "reaction_energy_eV": {"r²SCAN+rVV10": -0.94, "rev-vdW-DF2": -0.77, "optB88-vdW": -1.09, "HSE06-D3(BJ)": -0.95, "ωB97M-V": -1.05, "spread": "0.32 eV (34%)"}, "vibrations": "calculated", "log10_prefactor_per_second_at_250_C": 13.0, "notes_on_the_results": {"doubts": ["By r²SCAN+rVV10 at 250 °C its product mostly falls back, so its rate rests on the assumed further step, and would be higher if that is quicker.", "Its saddle is very loose, or another motion's.", "Its reaction energy is that of a lower form of the product, to which no way was calculated."]}}, "other_reactions": [{"equation": "Ru(tmm)(CO)₃ → Ru(tmm)(CO)₂* + CO", "r²SCAN+rVV10": {"reaction_energy_with_the_by_product_in_the_gas_eV": 1.17}}]}}, "inhibitor_on_the_clean_surfaces": {"Ru(0001)": {"doubts": ["Some of these results are doubtful; see the notes after them."], "whole_molecule": {"held_by": "1 bond between its N and the face's Ru and 1 bond between its O and the face's Ru", "shortest_distances_Å": {"its N to the face's Ru": 2.25, "its O to the face's Ru": 2.33}, "bader_charge_of_the_bound_molecule_e": -0.05, "binding_energy_eV": {"r²SCAN+rVV10": -2.63, "rev-vdW-DF2": -2.12, "optB88-vdW": -2.25, "spread": "0.51 eV (19%)"}, "vibrations": "calculated", "desorption": {"log10_prefactor_per_second_at_250_C": 20.6, "log10_rate_constant_per_second": {"r²SCAN+rVV10": [-10.8, -4.7, -0.7], "rev-vdW-DF2": [-4.7, 0.2, 3.4], "optB88-vdW": [-6.2, -1.0, 2.4], "spread": [6.1, 4.9, 4.1]}}}, "fastest_reaction_by_r²SCAN+rVV10_at_250_C": {"equation": "APTES → C₉H₂₂NO₃Si* + H*, by C–H scission", "doubts": ["Some of these results are doubtful; see the notes after them."], "sort": "scission of one of its C–H bonds", "lengths_at_its_top_Å": {"C–H, parting": 1.43}, "bader_charge_of_the_gas's_atoms_at_its_end_e": -0.65, "vibrations": "calculated and estimated", "log10_prefactor_per_second_at_250_C": 12.6, "notes_on_the_results": {"doubts": ["On its path the molecule comes near its periodic image, so the values include that contact.", "Its reaction energy is that of a lower form of the product, to which no way was calculated."]}}, "other_reactions": [{"equation": "APTES → Si(OEt)₂(C₃H₈N)* + OEt*", "doubts": ["Some of these results are doubtful; see the notes after them."], "notes_on_the_results": {"doubts": ["On its path the molecule comes near its periodic image, so the values include that contact."]}}], "notes_on_the_results": {"doubts": ["The bound molecule comes within 2.4 Å of its periodic image, so its energy includes that contact."]}}, "SiOCH": {"cell": "1.45 nm², 109 atoms before the gas, 1×1 k-points and 540 eV", "whole_molecule": {"held_by": "1 bond between its N and the face's Si, 1 hydrogen bond between its O and the face's H and 2 hydrogen bonds between its H and the face's O", "shortest_distances_Å": {"its N to the face's Si": 1.96, "its O to the face's H": 1.75, "its H to the face's O": 2.03}, "bader_charge_of_the_bound_molecule_e": 0.09, "binding_energy_eV": {"r²SCAN+rVV10": -1.44, "rev-vdW-DF2": -1.29, "optB88-vdW": -1.66, "HSE06-D3(BJ)": -1.56, "ωB97M-V": -1.49, "spread": "0.37 eV (26%)"}, "vibrations": "calculated", "desorption": {"log10_prefactor_per_second_at_250_C": 20.9, "log10_rate_constant_per_second": {"r²SCAN+rVV10": [5.4, 8.4, 10.4], "rev-vdW-DF2": [7.1, 9.7, 11.5], "optB88-vdW": [2.7, 6.2, 8.5], "HSE06-D3(BJ)": [4.0, 7.2, 9.4], "ωB97M-V": [4.7, 7.8, 9.9], "spread": [4.4, 3.5, 3.0]}}}, "fastest_reaction_by_r²SCAN+rVV10_at_250_C": {"equation": "O–H* + APTES → O–Si(OEt)₂(C₃H₈N)* + EtOH", "sort": "exchange of its OEt with the face's O–H", "lengths_at_its_top_Å": {"O–H, parting": 1.39, "Si–O, parting": 1.92, "H–O, forming": 1.06, "Si–O, forming": 2.3}, "reaction_energy_with_the_by_product_in_the_gas_eV": {"r²SCAN+rVV10": -0.53, "rev-vdW-DF2": -0.44, "optB88-vdW": -0.64, "HSE06-D3(BJ)": -0.62, "ωB97M-V": -0.6, "spread": "0.20 eV (38%)"}, "the_same_with_the_product_settled_to_a_lower_form_which_the_rates_do_not_use_eV": {"r²SCAN+rVV10": -0.85, "rev-vdW-DF2": -0.81, "optB88-vdW": -1.04, "HSE06-D3(BJ)": -1.02, "ωB97M-V": -0.91, "spread": "0.23 eV (27%)"}, "desorption_barrier_of_the_by_product_eV": {"r²SCAN+rVV10": 0.53, "rev-vdW-DF2": 0.49, "optB88-vdW": 0.67, "HSE06-D3(BJ)": 0.54, "ωB97M-V": 0.55, "spread": "0.18 eV (34%)"}, "vibrations": "calculated", "log10_prefactor_per_second_at_250_C": 11.1}, "other_reactions": [{"equation": "APTES → C₉H₂₂NO₃Si* + H*, by N–H scission, opening one of the face's Si–O bonds", "notes_on_the_results": {"doubts": ["At 250 °C its product mostly falls back."]}}, {"equation": "OH* + APTES → C₉H₂₂NO₃Si* + H₂O", "r²SCAN+rVV10": {"reaction_energy_with_the_by_product_in_the_gas_eV": -0.1}}]}}, "inhibitor_layers": {"Ru(0001)": {"form": "a layer of SiC₉H₂₂NO₃ from APTES, held by C–Ru, N–Ru and O–Ru bonds (APTES → SiC₉H₂₂NO₃* + ½ H₂)", "molecules_in_the_cell": 2, "molecules_per_nm2": 1.3, "height_Å": 7.2, "bonds_to_the_face": {"N–Ru": {"for_each_molecule": 1.0, "mean_Å": 2.19}, "C–Ru": {"for_each_molecule": 1.0, "mean_Å": 2.17}, "O–Ru": {"for_each_molecule": 2.0, "mean_Å": 2.31}}, "share_of_the_face_hidden_from_above": 0.79, "widest_opening_from_above_Å": 3.0, "widest_opening_with_one_missing_Å": 6.9, "energy_of_adding_the_first_eV": {"r²SCAN+rVV10": -2.96, "rev-vdW-DF2": -2.45, "optB88-vdW": -2.49, "spread": "0.51 eV (17%)"}, "loss_by_heat": {"equation": "C₉H₂₂NO₃Si* → C₉H₂₁NO₃Si + H*", "doubts": ["Some of these results are doubtful; see the notes after them."], "note": "In r²SCAN+rVV10 its top is crossed far faster than this, and the rate is set by the escape of what leaves.", "reaction_energy_with_the_by_product_adsorbed_eV": {"r²SCAN+rVV10": -0.35, "rev-vdW-DF2": -0.32, "optB88-vdW": -0.22, "spread": "0.13 eV (37%)"}, "reaction_energy_with_the_by_product_in_the_gas_eV": {"r²SCAN+rVV10": 3.29, "rev-vdW-DF2": 2.78, "optB88-vdW": 2.98, "spread": "0.51 eV (16%)"}, "vibrations": "calculated", "log10_rate_per_molecule_per_second": {"r²SCAN+rVV10": [-20.2, -12.0, -6.4], "rev-vdW-DF2": [-13.8, -6.8, -2.1], "optB88-vdW": [-15.0, -7.7, -2.9], "spread": [6.4, 5.2, 4.3]}, "notes_on_the_results": {"doubts": ["The layer is crowded, in that its weakest molecule gains 0.7 eV less than a lone one in r²SCAN+rVV10. Any one molecule's loss can relieve that, so a fast loss may only thin the layer.", "Its molecules also rest on the face by a fully bonded N, O or S. Scissions at that atom weren't searched, so the layer may go far sooner than this."]}}}, "SiOCH": {"form": "a layer of SiC₇H₁₈NO₂ from APTES, held by Si–O bonds, in place of some of the face's H (APTES + H* → SiC₇H₁₈NO₂* + C₂H₆O)", "doubts": ["Some of these results are doubtful; see the notes after them."], "molecules_in_the_cell": 1, "molecules_per_nm2": 0.7, "height_Å": 4.3, "bonds_to_the_face": {"Si–O": {"for_each_molecule": 1.0, "mean_Å": 1.64}}, "hydrogen_bonds": {"its N–H to the face's O": {"for_each_molecule": 1.0, "mean_Å": 2.29}}, "share_of_the_face_hidden_from_above": 0.44, "widest_opening_from_above_Å": 6.5, "face's_protons_left_in_the_cell": {"O–H": 1}, "energy_of_adding_the_first_eV": {"r²SCAN+rVV10": -0.94, "rev-vdW-DF2": -0.88, "optB88-vdW": -1.16, "HSE06-D3(BJ)": -1.1, "ωB97M-V": -1.01, "spread": "0.28 eV (30%)"}, "notes_on_the_results": {"doubts": ["By r²SCAN+rVV10 this form wouldn't be taken up in 100 s at 100 Pa and then stay for a second, between 100 and 300 °C, so the layer may not form.", "The layer that we call full hides 44% of the face, not counting the face's own groups, and has an opening 6.5 Å wide. Molecules in another form might fill that."]}}}, "precursor_on_a_full_layer": {"Ru(0001)": {"cell": "1.57 nm², with 172 atoms in the slab and its layer, 2×2 k-points and a cutoff of 540 eV", "whole_molecule": {"held_by": "no bond or hydrogen bond, going by distances", "shortest_distances_Å": {"its O to an inhibitor's H": 2.55}, "height_of_its_Ru_above_the_undisturbed_layer's_highest_heavy_atom_Å": -0.2, "bader_charge_of_the_bound_molecule_e": -0.04, "binding_energy_eV": {"r²SCAN+rVV10": -0.61, "rev-vdW-DF2": -0.48, "optB88-vdW": -0.74, "spread": "0.26 eV (43%)"}, "vibrations": "estimated", "desorption": {"log10_prefactor_per_second_at_250_C": 17.6, "log10_rate_constant_per_second": {"r²SCAN+rVV10": [11.6, 12.7, "at once"], "rev-vdW-DF2": ["at once", "at once", "at once"], "optB88-vdW": [10.0, 11.5, 12.4]}}}, "fastest_reaction_by_r²SCAN+rVV10_at_250_C": {"equation": "Ru(tmm)(CO)₃ → C₇H₅O₃Ru* + H*, by C–H scission", "doubts": ["Some of these results are doubtful; see the notes after them."], "sort": "scission of one of its C–H bonds", "lengths_at_its_top_Å": {"C–H, parting": 1.51}, "vibrations": "estimated", "log10_prefactor_per_second_at_250_C": 11.7, "notes_on_the_results": {"doubts": ["By r²SCAN+rVV10 at 250 °C its H could return within a second, so its rate holds only if that H is carried off."]}}, "notes_on_the_results": {"doubts": ["The whole precursor binds more strongly once it has entered between the inhibitors, which is listed as a reaction."]}}, "SiOCH": {"note": "These take the layer as given, though r²SCAN+rVV10 doesn't show it to stay at 150 or 250 or 350 °C.", "cell": "1.45 nm², with 137 atoms in the slab and its layer, 1×1 k-points and a cutoff of 540 eV", "whole_molecule": {"held_by": "no bond or hydrogen bond, going by distances", "shortest_distances_Å": {"its O to an inhibitor's H": 2.41}, "height_of_its_Ru_above_the_undisturbed_layer's_highest_heavy_atom_Å": -0.6, "bader_charge_of_the_bound_molecule_e": -0.01, "binding_energy_eV": {"r²SCAN+rVV10": -0.66, "rev-vdW-DF2": -0.6, "optB88-vdW": -0.88, "HSE06-D3(BJ)": -0.73, "ωB97M-V": -0.71, "spread": "0.28 eV (42%)"}, "vibrations": "estimated", "desorption": {"log10_prefactor_per_second_at_250_C": 17.6, "log10_rate_constant_per_second": {"r²SCAN+rVV10": [11.0, 12.3, "at once"], "rev-vdW-DF2": [11.7, 12.8, "at once"], "optB88-vdW": [8.4, 10.1, 11.3], "HSE06-D3(BJ)": [10.2, 11.6, 12.6], "ωB97M-V": [10.4, 11.8, 12.7], "spread": [3.3, 2.7, null]}}}, "fastest_reaction_by_r²SCAN+rVV10_at_250_C": {"equation": "[C₇H₁₈NO₂Si]* + Ru(tmm)(CO)₃ → [C₇H₁₈NO₂Si]Ru(tmm)(CO)₂* + CO, where the inhibitor's group is in square brackets", "doubts": ["Some of these results are doubtful; see the notes after them."], "sort": "an attack at a lone pair of the inhibitor's N", "lengths_at_its_top_Å": {"Ru–C, parting": 2.49, "Ru–N, forming": 2.8}, "reaction_energy_with_the_by_product_in_the_gas_eV": {"r²SCAN+rVV10": 0.45, "rev-vdW-DF2": 0.48, "optB88-vdW": 0.26, "HSE06-D3(BJ)": 0.34, "ωB97M-V": 0.14, "spread": "0.34 eV (76%)"}, "desorption_barrier_of_the_by_product_eV": {"r²SCAN+rVV10": 0.2, "rev-vdW-DF2": 0.17, "optB88-vdW": 0.26, "HSE06-D3(BJ)": 0.2, "ωB97M-V": 0.2, "spread": "0.09 eV (45%)"}, "vibrations": "estimated", "log10_prefactor_per_second_at_250_C": 13.2, "notes_on_the_results": {"doubts": ["Its saddle wasn't followed down to the reactants and the products."]}}, "other_reactions": [{"equation": "O–H* + Ru(tmm)(CO)₃ → O–Ru(CO)₃(tmm·H)*", "notes_on_the_results": {"doubts": ["At 250 °C its product mostly falls back."]}}, {"equation": "Ru(tmm)(CO)₃ → Ru(tmm)(CO)₂* + CO", "r²SCAN+rVV10": {"reaction_energy_with_the_by_product_in_the_gas_eV": 1.44}}]}}, "precursor_on_a_layer_with_one_molecule_missing": {"Ru(0001)": {"cell": "1.57 nm², with 136 atoms in the slab and its layer, 2×2 k-points and a cutoff of 540 eV", "not_searched": ["No further reaction was searched, since in the learned potential the precursor reacts freely with the face itself."], "whole_molecule": {"held_by": "bonding of its C to the face's Ru", "shortest_distances_Å": {"its C to the face's Ru": 2.43}, "height_of_its_Ru_above_the_undisturbed_layer's_highest_heavy_atom_Å": -2.3, "bader_charge_of_the_bound_molecule_e": -0.25, "binding_energy_eV": {"r²SCAN+rVV10": -1.14, "rev-vdW-DF2": -0.84, "optB88-vdW": -0.89, "spread": "0.30 eV (26%)"}, "vibrations": "estimated", "desorption": {"log10_prefactor_per_second_at_250_C": 17.7, "log10_rate_constant_per_second": {"r²SCAN+rVV10": [4.3, 6.8, 8.6], "rev-vdW-DF2": [7.9, 9.8, 11.0], "optB88-vdW": [7.3, 9.3, 10.6], "spread": [3.6, 3.0, 2.4]}}}, "other_reactions": [{"equation": "Ru(tmm)(CO)₃ → its products* (Ru–C parted)", "doubts": ["Some of these results are doubtful; see the notes after them."], "r²SCAN+rVV10": {"reaction_energy_eV": -4.07}, "notes_on_the_results": {"doubts": ["No barrier was found.", "That nothing hinders its way from the gas is the learned potential's finding alone."]}}]}, "SiOCH": "The cell holds one molecule, so this is the clean surface."}, "comparison": {"about": "These are calculated steps on ideal slabs, and no forecast of whether or where a film grows, even where the methods agree. A rule that we built on such steps called 22 of 50 published cases of selective deposition rightly (44%), where always saying “no selectivity” gets 25. What follows comes from the same states as the rates above. The precursor's uptake is how often an empty site gains it for at least a second. Where the bound molecule stays that long, every collision is assumed to count, less any that a calculated saddle before that state turns back. Otherwise it's the collisions times the chance of its likeliest reaction that leaves its central atom there. It has a range where a product can fall back or carry that atom off, or where the whole molecule, if it ignored its neighbours, would fill most sites but leaves within a second, as the further step that uses that state up takes a second or no time. Where r²SCAN+rVV10 has a by-product leave within that second, its calculated exit is the further step, and gives no range. By our own criterion the inhibitor stays where a lone molecule takes the layer's form within 100 s at 100 Pa, and then can't return to the gas within a second. A form that loses an H to a metal, or an acidic one to a bare metallic nitride's N or a metal's adsorbed O (whose hop to the metal is assumed), stays instead unless it's over 0.2 eV uphill in free energy, with that H adsorbed or gone as H₂ at 0.1 Pa, and always where we lack the H's energy. The layer is then taken to be complete, unless heat removes one of its molecules, or takes one over the top of a scission on a metal (other than a β hydrogen's), within a second, which may only thin it, and the precursor then has no rate. Nor has it where a form that wouldn't last crosses such a top, or loses one of two fragments other than H, sooner than it returns to the gas. Otherwise, where no form stays the surface is taken to be clean, though a few molecules may still break there, and where only another form does, whose layer wasn't calculated, the precursor has no rate. A layer is full by our own cut-off on what a further molecule gains, and a missing molecule's site is as it was before the inhibitor came. Further bonds, cross-links and reactions of a molecule's leftover ligands are left out, and only a few sorts of loss were searched. A form that has given off a by-product is assumed not to return, though on a hydroxylated oxide it might, by taking a neighbouring OH's proton.", "the_inhibitor's_fate": {"Ru(0001)": {"note": "These leave out a possible way of decomposing, which wasn't searched.", "r²SCAN+rVV10": ["stays but loses a further H", "stays but loses a further H", "stays but loses a further H"], "rev-vdW-DF2": ["stays but loses a further H", "stays but loses a further H", "stays but loses a further H"], "optB88-vdW": ["stays but loses a further H", "stays but loses a further H", "stays but loses a further H"]}, "SiOCH": {"note": "These leave out its decomposition, which has no calculated rate.", "r²SCAN+rVV10": ["reacts too slowly to stay", "reacts too slowly to stay", "reacts too slowly to stay"], "rev-vdW-DF2": ["reacts too slowly to stay", "reacts too slowly to stay", "reacts too slowly to stay"], "optB88-vdW": ["reacts too slowly to stay", "stays", "stays"], "HSE06-D3(BJ)": ["reacts too slowly to stay", "reacts too slowly to stay", "reacts too slowly to stay"], "ωB97M-V": ["reacts too slowly to stay", "reacts too slowly to stay", "reacts too slowly to stay"]}}, "log10_of_the_precursor's_uptake_on_Ru(0001)_over_that_on_SiOCH": {"without the inhibitor": {"r²SCAN+rVV10": [11.0, 10.3, "8.9 to 11.4"], "rev-vdW-DF2": [11.2, "9.9 to 11.8", "9.0 to 12.7"], "optB88-vdW": [8.2, "7.5 to 8.8", "7.0 to 10.2"], "spread": [3.0, 3.0, 2.5]}}, "at_250_C": {"the inhibitor": "By r²SCAN+rVV10, on Ru(0001) the inhibitor stays but loses a further H, and on SiOCH it reacts too slowly to stay. On Ru(0001) the layer may decompose far sooner than calculated, by a scission that wasn't searched. On Ru(0001) a molecule of the layer loses a β hydrogen to the metal in about 10^-10 s and stays in that form, which the uptakes leave out. On Ru(0001) each of its molecules keeps a reactive group on its Si, whose further reactions are left out. On Ru(0001) no rate is given for the layer's loss by H₂. On SiOCH the inhibitor would react in about 10^3.0 s, so a longer dose or a slightly lower barrier would leave some of it. By optB88-vdW, on SiOCH it stays. The film's own surface is like Ru(0001), so in this model further doses of the inhibitor would fare on the film as they do there.", "without the inhibitor": "By r²SCAN+rVV10, on Ru(0001) the precursor binds by 4.2 eV and stays, and is assumed to be taken up at every collision, which is an upper limit, as any barrier on its way in is left out. On Ru(0001) its bound state already has a bond far longer than in the gas, and so is partly reacted. On SiOCH the precursor is taken up by reacting (O–H* + Ru(tmm)(CO)₃ → O–Ru(CO)₃(tmm·H)*), at about 10^-6 s⁻¹. On SiOCH that reaction may have an easier way than the one that is given, so the rate may be too low. Its calculated uptake is at least tenfold faster on Ru(0001) by all 3 methods."}}, "run_times": {"about": "Measured hours of all the calculations that this pair draws on, most of which other records share. A card is a GPU.", "programs": ["dft", "dft", "PET-MAD-S 1.6.0", "dft-python", "simple-dftd3 1.7"], "r²SCAN+rVV10": {"core_hours": 1888.17}, "rev-vdW-DF2": {"core_hours": 240.56}, "optB88-vdW": {"core_hours": 248.88}, "HSE06-D3(BJ)": {"core_hours": 46.34, "card_hours": 0.06}, "ωB97M-V": {"core_hours": 176.89, "card_hours": 0.12}, "searches, and other runs": {"core_hours": 668.82, "card_hours": 0.28}}}